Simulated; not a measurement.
{"formula": "ScIrIn", "space_group": "P-62m", "property": "Mössbauer parameters", "of": {"nucleus": "193Ir"}, "method": {"name": "r²SCAN", "program": "dft", "known_error": "These runs use's own PAW data, which differ from the ground state's."}, "notes": ["Spin–orbit coupling is left out, which can move the gradients at and beside Ir and In. In our tests it moved some heavy elements' by next to nothing, and Bi's in Bi₂Se₃ by over half."], "structure": {"cell": {"a": 7.71, "c": 3.252}, "sites": [["Sc", "3f", 0.3903, 0, 0], ["Ir", "1a", 0, 0, 0], ["Ir", "2d", "1/3", "2/3", 0.5], ["In", "3g", 0.7181, 0, 0.5]], "relaxed_in": "r²SCAN", "starting_structure": "a calculated one from the Alexandria database"}, "values": {"sites": {"Ir1": {"isomer_shift_mm_per_s": -0.4, "quadrupole_splitting_mm_per_s": 4.16, "Vzz_1e21_V_per_m2": 26.9, "asymmetry": 0, "Vzz_axis": "along c"}, "Ir2": {"isomer_shift_mm_per_s": 0.68, "quadrupole_splitting_mm_per_s": 3.09, "Vzz_1e21_V_per_m2": 20.0, "asymmetry": 0, "Vzz_axis": "along c"}}, "mean_isomer_shift_mm_per_s": 0.32}, "ground_state": {"method": "r²SCAN", "program": "dft", "energy_above_hull_meV_per_atom": 50, "magnetic_order": "none"}, "notes_on_the_results": {"notes": ["The parameters are for atoms at rest. Velocities are for the γ ray of 73 keV. The splitting has the sign of eQVzz, for the ground level's tabulated quadrupole moment Q of +751 mb (Stone, IAEA, INDC(NDS)-0833, 2021). A site's number counts its element's sites in the structure's order.", "By Löwdin's projections in the DFT code, Ir1's d orbitals hold 8.21 electrons, and dxy + dx²−y² − (dxz + dyz)/2 − dz² is +0.21, with z along the axis of Vzz; Ir2's d orbitals hold 8.16 electrons, and dxy + dx²−y² − (dxz + dyz)/2 − dz² is +0.07, with z along the axis of Vzz. These counts move charge from anions to cations, so they compare only between sites with like neighbours, and to about 0.03 electron. A positive imbalance makes Vzz more positive, but uneven p orbitals, which aren't counted, often outweigh it.", "The isomer shift is against Ir metal, from the density at the nucleus by a straight line that is fitted to the measured shifts of 7 sites. So few sites make the known error itself unsure, and five of them are complex ions, which we calculated in salts of our own choice."]}, "run_times": {"this_property": ["r²SCAN single point with electric field gradients (9 atoms, 3,025 k-points): 1.9 min on 4 vCPUs (Intel Xeon).", "r²SCAN single point with electric field gradients on a coarser k-mesh as a check (9 atoms, 1,620 k-points): 79 s on 4 vCPUs (Intel Xeon).", "r²SCAN single point (9 atoms, 735 k-points): 36 s on 4 vCPUs (AMD EPYC).", "Together these used 15 vCPU-minutes."]}}